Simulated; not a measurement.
{"formula": "LaAg2Al4", "space_group": "Cmmm", "property": "Bader charges", "method": {"name": "r²SCAN, with Bader's analysis of the density", "program": "our DFT code", "known_error": "In our tests on over 100 crystals, our DFT code's and VASP's mean charges of an element differed by 0.01 e in the median, and by about 0.3 e at most, in perchlorates, where our DFT code's match a calculation with all the electrons."}, "notes": ["Sites are numbered by element in the order of the structure's list, and are given only where an element's atoms differ by 0.05 e or more.", "A Bader charge is not an oxidation state: in a salt it's usually smaller, and in an alloy it also counts how the atoms share the space.", "Our own script averages the atoms' charges, and gives any maximum of the density on a bond between two like atoms of a non-metal or metalloid to those atoms.", "Electrons between the atoms, as in an electride, count as an atom's unless the density has a maximum there."], "structure": {"cell": {"a": 4.463, "b": 14.043, "c": 4.474}, "sites": [["La", "2a", 0, 0, 0], ["Ag", "4j", 0, 0.4039, 0.5], ["Al", "4i", 0, 0.3089, 0], ["Al", "4j", 0, 0.1879, 0.5]], "relaxed_in": "r²SCAN", "starting_structure": "a calculated one from the Alexandria database"}, "values": {"mean_charges_e": {"La": 1.52, "Ag": -1.7, "Al": 0.47}, "charges_of_unlike_sites_e": {"Al1": 0.32, "Al2": 0.63}, "mean_basin_volumes_Å3": {"La": 23.7, "Ag": 27.1, "Al": 15.6}}, "ground_state": {"method": "r²SCAN", "program": "our DFT code", "energy_above_hull_meV_per_atom": 112, "magnetic_order": "none"}, "run_times": {"this_property": ["Our DFT code, r²SCAN single point with Bader charges (7 atoms, 648 k-points): 14 s on 4 vCPUs (AMD EPYC)."]}}